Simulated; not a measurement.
{"formula": "CrSiF6", "space_group": "P-1", "property": "surface energy and band edges", "of": {"face": "(1 1 1)", "termination": "F, with 2 F at 1.17 Å beneath it as cut"}, "method": {"name": "r²SCAN+U (U = 1 eV on Cr) on a slab", "program": "dft"}, "notes": ["The cut breaks 7.5 Cr–F (2.01 Å) bonds per nm², for the two new faces together.", "In the slab, the orbitals that have a U started from the crystal's own filling. The free atoms were slightly shaken. The outer ions' other fillings weren't searched, and one may lie lower.", "The slab is bare and stoichiometric. A learned potential (PET-OMat) chose its cut and starting positions, from which r²SCAN+U relaxed it.", "The remaining notes are on the crystal's structure and ground state.", "In our tests on five chlorides and bromides, the gap in r²SCAN with a U was up to 1.5 eV too narrow. We have tested no fluoride, whose gap may be several eV too narrow.", "r²SCAN+U can choose the wrong magnetic order, or give one to a crystal that really has none."], "caution": "Some of these results are doubtful; see the notes after them.", "structure": {"cell": {"a": 4.834, "b": 5.013, "c": 5.143, "alpha": 63.45, "beta": 89.63, "gamma": 61.05}, "sites": [["Cr", "1a", 0, 0, 0], ["Si", "1f", 0.5, 0, 0.5], ["F", "2i", 0.1585, 0.1215, 0.2668], ["F", "2i", 0.2664, 0.1283, 0.7222], ["F", "2i", 0.4265, 0.4043, 0.2934]], "relaxed_in": "r²SCAN+U (U = 1 eV on Cr)", "starting_structure": "a calculated one from the Alexandria database", "slab": {"atoms": 24, "thickness_A": 10.6, "surface_cell": {"a": 5.0, "b": 5.34, "gamma": 94.4}}}, "values": {"surface_energy_J_per_m2": null, "ionisation_energy_eV": null, "electron_affinity_eV": null}, "ground_state": {"method": "r²SCAN+U", "program": "dft", "energy_above_hull_meV_per_atom": 0, "magnetic_order": "ferromagnetic", "kind_of_order_is_decided_in_this_method": false}, "notes_on_the_results": {"notes": ["The slab, or the cell that it's set against, may not have kept the crystal's state of spins and orbitals. So its figures are unreliable, and none is given as a value.", "The remaining notes are on the crystal's structure and ground state.", "The lowest calculated mixture of competing phases rests on the fitted energy of Cr, with which that metal's compounds are usually off by 0.1 eV for each of its atoms, and seldom by over 0.3. Alloys and other metal-rich compounds of Cr are left out in r²SCAN+U, and one of them might lower the mixture.", "The magnetic order is undecided, since the lowest states are too close to rank with confidence.", "The gap depends on the order: in r²SCAN+U and on the same k-points, another state, with opposed spins and no net moment, has a gap that is 0.07 eV wider."], "on_the_method": {"known_error": "None applies, since it gives no value."}}, "run_times": {"this_property": ["The learned potential PET-OMat, first guess at the structure, which DFT may not use (8 atoms): 8 s on 4 vCPUs (AMD EPYC).", "The learned potential PET-OMat, screening and relaxations of candidate slabs, 3 runs (at most 96 atoms): from 48 s (1 face) to 3.0 min (14 faces) on 16 vCPUs, summing to 5.0 min.", "r²SCAN+U relaxation in a fixed cell, 8 runs (spin-polarised): from 12 s (8 atoms, 140 k-points, 5 steps) to 85 s (40 atoms, 16 k-points, cell with vacuum, 6 steps) on 16 vCPUs, summing to 5.5 min.", "r²SCAN+U single point, 4 runs (spin-polarised): from 13 s (8 atoms, 112 k-points) to 55 s (24 atoms, 9 k-points, cell with vacuum) on 4 vCPUs (Intel Xeon), summing to 1.7 min.", "r²SCAN+U single point, 6 runs (spin-polarised, cell with vacuum): from 17 s (24 atoms, 9 k-points) to 1.9 min (40 atoms, 20 k-points) on 16 vCPUs (Intel Xeon), summing to 4.6 min.", "r²SCAN+U single point with band energies, 2 runs (40 atoms, bands at 38 k-points, spin-polarised, cell with vacuum): 87 s (16 k-points) and 2.0 min (20 k-points) on 16 vCPUs (Intel Xeon).", "r²SCAN+U single point with band energies (8 atoms, 80 k-points, bands at 1 k-point, spin-polarised): 13 s on 4 vCPUs (Intel Xeon).", "HSE06 single point with band energies (8 atoms, 80 k-points, bands at 2 k-points, spin-polarised): 21 s on 16 vCPUs (Intel Xeon).", "HSE06 single point, 2 runs (24 atoms, 9 k-points, spin-polarised, cell with vacuum): 7.6 to 11 min each on 16 vCPUs.", "Together these used 10 vCPU-hours.", "These runs were for 3 cuts of its faces together."]}}